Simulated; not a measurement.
{"formula": "MnV(P2O7)2", "space_group": "P1", "property": "magnetic ground state among collinear orders", "method": {"name": "r²SCAN+U (U = 1.7 eV on Mn and 1 eV on V)", "program": "dft", "known_error": "On oxides and halides with a U in our tests, it told rightly whether a magnet has a net moment or is an antiferromagnet in 158 of 184, missed measured ordered moments by 0.3 μB on average, and gave an order to 10 of 11 that really have none. Its competing phases and elements may have used one too. Put on one zero, their energies agreed within 0.13 meV per atom in nine of ten, but about one magnetic run in fifty ended in another state."}, "notes": ["The moments are spins alone, and a site's is that within a sphere whose radius is about 0.4 of its atom's shortest bond.", "In our tests on oxides, the gap in r²SCAN with a U missed measured ones by 0.5 eV on average, and was about as often too wide as too narrow."], "caution": "Some of these results are doubtful; see the notes after them.", "values": {"magnetic_order": "ferromagnetic", "kind_of_order_is_decided_in_this_method": false, "net_moment_μB_per_formula_unit": 4.0, "magnetisation_T": 0.18, "site_moments_μB": {"Mn": 3.36, "V": 0.04}, "list_of_orders": [{"order": "parallel spins", "energy_meV_per_magnetic_atom": 0}, {"order": "spins opposed in none of the Mn–Mn pairs at 4.76 Å, all at 6.99 Å and none at 7.99 Å", "energy_meV_per_magnetic_atom": 0.5}, {"order": "spins opposed in none of the Mn–Mn pairs at 4.76 Å, all at 6.99 Å and all at 7.99 Å", "energy_meV_per_magnetic_atom": 0.5}, {"order": "spins opposed in none of the Mn–Mn pairs at 4.76 Å, none at 6.99 Å and all at 7.99 Å", "energy_meV_per_magnetic_atom": 0.6}, {"order": "spins opposed in all of the Mn–Mn pairs at 4.76 Å, all at 6.99 Å and none at 7.99 Å", "energy_meV_per_magnetic_atom": 1.0}]}, "structure": {"cell": {"a": 4.759, "b": 6.994, "c": 7.987, "alpha": 87.37, "beta": 88.47, "gamma": 73.11}, "sites": [["Mn", "1a", -0.0026, 0.0016, 0.0017], ["V", "1a", 0.4259, 0.544, 0.5021], ["P", "1a", 0.4498, 0.1571, 0.7668], ["P", "1a", 0.6073, 0.765, 0.1802], ["P", "1a", 0.8171, 0.7675, 0.6909], ["P", "1a", 0.9941, 0.3765, 0.2733], ["O", "1a", 0.0558, 0.7126, 0.5534], ["O", "1a", 0.0872, 0.1865, 0.1863], ["O", "1a", 0.1675, 0.1089, 0.811], ["O", "1a", 0.2546, 0.4458, 0.3284], ["O", "1a", 0.3701, 0.8104, 0.0524], ["O", "1a", 0.3796, 0.3482, 0.6524], ["O", "1a", 0.4836, 0.7443, 0.3599], ["O", "1a", 0.603, 0.6417, 0.672], ["O", "1a", 0.6279, 0.1717, 0.9162], ["O", "1a", 0.6363, 0.9933, 0.6412], ["O", "1a", 0.7892, 0.38, 0.4287], ["O", "1a", 0.7975, 0.9033, 0.1836], ["O", "1a", 0.8081, 0.5437, 0.1454], ["O", "1a", 0.9334, 0.7574, 0.8618]], "relaxed_in": "r²SCAN+U (U = 1.7 eV on Mn and 1 eV on V)", "starting_structure": "a calculated one from the Materials Project"}, "ground_state": {"method": "r²SCAN+U", "program": "dft", "energy_above_hull_meV_per_atom": 28}, "notes_on_the_results": {"notes": ["By their coarse meshes of k-points, the list's energies can be several meV off.", "The magnetic order is undecided, since the lowest states are too close to rank with confidence. One of them has opposed spins and no net moment, and the values are for another.", "This is the lowest state found from eight collinear starts. The list's distances and energies, per Mn, are from rougher runs with fewer k-points, on the structure relaxed from parallel spins. With the full k-points, and relaxed only where that promised a gain, the best other state lies 0.5 meV per Mn higher. The gap depends on the order: in r²SCAN+U and on the same k-points, another state, with opposed spins and no net moment, has a gap that is 0.06 eV wider. The list leaves out further states, from +1.1 up.", "The electrons with a U may settle in several states, and this is the lowest that a search found in this cell."]}}